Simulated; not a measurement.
{"formula": "Y2TiS5", "space_group": "Pnma", "property": "band gap under pressure", "method": {"name": "r²SCAN, from cells of slightly less and more volume with the shape and atoms relaxed, at 0 K", "program": "dft", "known_error": "In our tests of r²SCAN on nine mostly stiff crystals without moments, the gap's dE/d ln V was on average 1.0 eV from the measured one and its dE/dP 7 meV per GPa, though a soft crystal's error per GPa can be many times that."}, "notes": ["The remaining notes are on the crystal's structure and ground state.", "The gap in r²SCAN is typically 20 to 30% too narrow, by our tests."], "caution": "Some of these results are doubtful; see the notes after them.", "values": {"gap_slope_with_pressure_meV_per_GPa": -2.3, "gap_slope_with_log_volume_eV": 0.2, "least_direct_gap_slope_with_log_volume_eV": 0.26, "hydrostatic_bulk_modulus_GPa": 89.6}, "structure": {"cell": {"a": 11.322, "b": 7.63, "c": 7.165}, "sites": [["Y", "8d", 0.1779, 0.0024, 0.0298], ["Ti", "4c", 0.4938, 0.25, 0.0772], ["S", "4c", 0.2027, 0.25, 0.3208], ["S", "4c", 0.3183, 0.25, 0.8394], ["S", "4c", 0.4949, 0.25, 0.4426], ["S", "8d", 0.085, 0.0325, 0.6602]], "relaxed_in": "r²SCAN", "starting_structure": "a guess, made by putting other elements into a known structure and scaling its cell"}, "ground_state": {"method": "r²SCAN", "program": "dft", "energy_above_hull_meV_per_atom": 43, "band_gap_eV": 1.16, "magnetic_order": "none"}, "notes_on_the_results": {"notes": ["With 2% less and more volume (steps of 0.02 in ln V), and the shape and atoms relaxed, the pressure changes by +1.86 and −1.73 GPa, which is a bulk modulus of 89.6 GPa. Each 1% of volume changes a by 0.44%, b by 0.18% and c by 0.37%.", "The r²SCAN gap changes by −6 meV when squeezed and by +2 meV when stretched, so dE/d ln V is 0.20 eV and dE/dP is −2.3 meV per GPa. The two sides differ, so that slope is rough.", "The least direct gap changes by −7 meV when squeezed and by +3 meV when stretched, so its dE/d ln V is 0.26 eV and its dE/dP is −2.9 meV per GPa. The two sides differ, so that slope is rough.", "A slope of under 1 eV in the volume is within the method's error, so even its sign is unsure."]}, "run_times": {"this_property": ["r²SCAN relaxation in a fixed cell, 6 runs (32 atoms, 72 k-points): from 18 s (3 steps) to 76 s (5 steps) on 16 vCPUs, summing to 4.3 min.", "r²SCAN single point with band energies, 3 runs (32 atoms, 18 k-points, bands at 34 k-points): 13 to 40 s each on 16 vCPUs, summing to 80 s.", "Together these used 90 vCPU-minutes."]}}